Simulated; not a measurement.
{"formula": "Y3InP", "space_group": "Pnma", "property": "orbital make-up of the electronic states", "method": {"name": "r²SCAN+rVV10, with Löwdin's projections of the states", "program": "our DFT code", "known_error": "In our tests on 61 crystals, our DFT code and VASP agreed within 0.05 eV on a centre and 1 point on a share nine times in ten, but another choice of orbitals often changes a share by 10 to 60% of itself, and typically moves a centre by 0.1 eV, or by 0.3 for an early metal's d and 0.7 for a metal's p."}, "notes": ["Our DFT code projects the states on free atoms' orbitals, made orthogonal by Löwdin's method, and our own script averages over energy, so counts and shares are approximate.", "A shell's centre is the mean energy of the middle 80% of its filled states, over all its element's atoms, and its marks are the means around their 10% and 90% points. Its count includes its share of the bonds, so a formally empty shell has one too.", "Energies are from the Fermi level, and states are counted down to −17 eV. A shell may have gaps between its marks, so its centre is a mean and needn't be a level. Weight in a distant band can pull a mark far out, and the centre too.", "Densities of states are of both spins, and are converged to about 5%, except beside narrow peaks and in dips. Those at the Fermi level are averaged over about 0.1 eV, so beside a steep edge they take in its tail.", "The rest of the states lies in shells that aren't named, such as most elements' outer s, or in no orbital, as between the atoms. Most metals' empty p shells aren't projected on, so their neighbours' counts and shares take in part of that weight.", "The d shell of Y is wide enough to take in part of the neighbours' states, so its weight in the filled states and at the Fermi level can be too high.", "These states are calculated without spin–orbit coupling, which would split In 5p.", "The remaining notes are on the crystal's structure and ground state.", "r²SCAN+rVV10 can give a metal moments that are too large, or that the real one lacks, and can choose the wrong order."], "caution": "The crystal's structure or ground state is in some doubt; see the notes after the results.", "values": {"filled_shells": {"Y 4d": {"electrons_per_atom": 2.0, "centre_eV": -1.87, "lower_mark_eV": null, "upper_mark_eV": -0.2}, "In 5s": {"electrons_per_atom": 1.2, "centre_eV": -5.41, "lower_mark_eV": -6.2, "upper_mark_eV": -3.6}, "In 5p": {"electrons_per_atom": 2.6, "centre_eV": -1.31, "lower_mark_eV": -3.2, "upper_mark_eV": -0.6}, "P 3p": {"electrons_per_atom": 3.9, "centre_eV": -3.16, "lower_mark_eV": -4.1, "upper_mark_eV": -1.9}}, "states_at_the_fermi_level_per_eV_per_atom": 0.57, "mean_states_per_eV_per_atom_in_ranges_from_the_fermi_level": {"−1.5 to 0 eV": 0.74, "−0.3 to 0 eV": 0.7, "0 to 0.3 eV": 0.51, "0 to 1.5 eV": 0.65}, "shares_at_the_fermi_level_percent": {"Y 4d": 82, "In 5p": 9, "P 3p": 2, "the rest": 7}, "states_at_the_fermi_level_per_eV_per_atom_of_its_element": {"Y 4d": 0.78, "In 5s": 0.009, "In 5p": 0.25, "P 3p": 0.05}}, "structure": {"cell": {"a": 8.991, "b": 3.993, "c": 14.954}, "sites": [["Y", "4c", 0.0296, 0.25, 0.1108], ["Y", "4c", 0.1646, 0.25, 0.5108], ["Y", "4c", 0.2966, 0.25, 0.7843], ["In", "4c", 0.4248, 0.25, 0.1723], ["P", "4c", 0.1604, 0.25, 0.9441]], "relaxed_in": "r²SCAN+rVV10", "starting_structure": "a calculated one from the Alexandria database"}, "ground_state": {"method": "r²SCAN+rVV10", "program": "our DFT code", "energy_above_hull_meV_per_atom": 20, "magnetic_order": "ferromagnetic", "kind_of_order_is_decided_in_this_method": false}, "notes_on_the_results": {"notes": ["Part of Y 4d lies far down, among the s bands, which pull its lower mark down to −6.0 eV, so that isn't given as a value.", "Within 1.5 eV of the Fermi level the density of states, per eV and atom and averaged over about 0.1 eV, is highest (1.23) at −0.85 eV. It stays above half of that from −1.33 to −0.63 eV. Within 1.5 eV of the Fermi level it is lowest (0.45) at +1.45 eV.", "The remaining notes are on the crystal's structure and ground state.", "The magnetic order is undecided, since a rougher run with opposed spins, which are slight within the atomic spheres, ended near or below parallel spins and wasn't followed up."]}, "run_times": {"this_property": ["Our DFT code, r²SCAN+rVV10 single point with density of states (20 atoms, 108 k-points, 680-point k-mesh for the density of states, spin-polarised): 2.8 min on 16 vCPUs (AMD EPYC)."]}}